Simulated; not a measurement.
{"formula": "BaSr15Ca4", "space_group": "P4/mmm", "property": "magnetic moments under pressure", "method": {"name": "r²SCAN, from cells of slightly less and more volume with the shape and atoms relaxed, at 0 K", "program": "dft", "known_error": "In our tests of r²SCAN on three strongly magnetic metals, the net moment's fall with pressure was within 12% of the measured one in two of them, but three times too small in YFe₂, and in 29 crystals whose d ln m/d ln V was 1 or more, another meta-GGA found no magnetic order in half, and typically differed by a factor of two in the rest."}, "caution": "Some of these results are doubtful; see the notes after them.", "structure": {"cell": {"a": 6.011, "c": 30.211}, "sites": [["Ba", "1a", 0, 0, 0], ["Sr", "1c", 0.5, 0.5, 0], ["Sr", "2e", 0, 0.5, 0.5], ["Sr", "2h", 0.5, 0.5, 0.2069], ["Sr", "2h", 0.5, 0.5, 0.4025], ["Sr", "4i", 0, 0.5, 0.1076], ["Sr", "4i", 0, 0.5, 0.3048], ["Ca", "2g", 0, 0, 0.2062], ["Ca", "2g", 0, 0, 0.4025]], "relaxed_in": "r²SCAN", "starting_structure": "a calculated one from the Alexandria database"}, "values": {"log_moment_slope_with_log_volume": 1.47, "hydrostatic_bulk_modulus_GPa": 12.1}, "ground_state": {"method": "r²SCAN", "program": "dft", "energy_above_hull_meV_per_atom": 23, "magnetic_order": "ferromagnetic"}, "notes_on_the_results": {"notes": ["With 2% less and more volume (steps of 0.02 in ln V), and the shape and atoms relaxed, in the same magnetic order, the pressure changes by +0.25 and −0.24 GPa, which is a bulk modulus of 12.1 GPa. Each 1% of volume changes a by 0.40% and c by 0.21%.", "The integral of the spin density's size, which is 0.26 μB per atom, changes by −2.86% when squeezed and by +3.00% when stretched, so d ln m/d ln V is 1.47. The net moment changes by −0.245 and +0.186 μB per formula unit.", "A small strain leads to a lower energy, so the structure may be unstable, and these results are for it with its symmetry kept.", "The remaining notes are on the crystal's structure and ground state.", "DFT often gives a metal weak moments that the real one lacks, so this one's may not be real."]}, "run_times": {"this_property": ["r²SCAN relaxation in a fixed cell, 7 runs (20 atoms, 98 k-points, spin-polarised): from 54 s (1 step) to 5.2 min (2 steps) on 16 vCPUs, summing to 16 min."]}}